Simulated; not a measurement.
{"formula": "Ti8Co3Ag", "space_group": "P4/mmm", "property": "magnetic moments under pressure", "method": {"name": "r²SCAN, from cells of slightly less and more volume with the shape and atoms relaxed, at 0 K", "program": "dft", "known_error": "In our tests of r²SCAN on three strongly magnetic metals, the net moment's fall with pressure was within 12% of the measured one in two of them, but three times too small in YFe₂, and in 29 crystals whose d ln m/d ln V was 1 or more, another meta-GGA found no magnetic order in half, and typically differed by a factor of two in the rest."}, "notes": ["The remaining notes are on the crystal's structure and ground state.", "r²SCAN puts the magnetic metals Cr, Fe and Co too low in energy beside many of their compounds, so one that has been made can seem unstable, most of all where that element is among its competing phases.", "r²SCAN can give a metal moments that are too large, or that the real one lacks, and can choose the wrong order."], "caution": "The crystal's structure or ground state is in some doubt; see the notes after the results.", "structure": {"cell": {"a": 2.986, "c": 20.318}, "sites": [["Ti", "2g", 0, 0, 0.1639], ["Ti", "2g", 0, 0, 0.3112], ["Ti", "2h", 0.5, 0.5, 0.0736], ["Ti", "2h", 0.5, 0.5, 0.4018], ["Co", "1a", 0, 0, 0], ["Co", "2h", 0.5, 0.5, 0.2375], ["Ag", "1b", 0, 0, 0.5]], "relaxed_in": "r²SCAN", "starting_structure": "a guess, made by putting other elements into another crystal's structure, and relaxing or resizing it with learned potentials"}, "values": {"log_moment_slope_with_log_volume": 2.23, "hydrostatic_bulk_modulus_GPa": 133}, "ground_state": {"method": "r²SCAN", "program": "dft", "energy_above_hull_meV_per_atom": 9, "magnetic_order": "ferromagnetic", "kind_of_order_is_decided_in_this_method": false}, "notes_on_the_results": {"notes": ["With 2% less and more volume (steps of 0.02 in ln V), and the shape and atoms relaxed, in the same magnetic order, the pressure changes by +2.77 and −2.54 GPa, which is a bulk modulus of 133 GPa. Each 1% of volume changes a by 0.31% and c by 0.39%.", "The integral of the spin density's size, which is 0.49 μB per atom, changes by −4.54% when squeezed and by +4.39% when stretched, so d ln m/d ln V is 2.23. The net moment changes by −0.011 and +0.017 μB per formula unit.", "The remaining notes are on the crystal's structure and ground state.", "The magnetic order is undecided, since the lowest states are too close to rank with confidence."]}, "run_times": {"this_property": ["r²SCAN relaxation in a fixed cell, 5 runs (12 atoms, 576 k-points, spin-polarised): from 21 s (1 step) to 61 s (4 steps) on 16 vCPUs (AMD EPYC), summing to 3.5 min."]}}